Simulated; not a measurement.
{"formula": "ScHBrCl", "space_group": "P6_3mc", "property": "effective masses", "method": {"name": "r²SCAN+rVV10 without spin–orbit coupling or phonons, as the bare bands' conductivity masses, averaged over each edge's carriers at 300 K", "program": "The DFT code and BoltzTraP2 26.3.1", "known_error": "In our tests against HSE06 with spin–orbit coupling, r²SCAN's mean masses were 8% off for the electrons of 12 semiconductors and 13% off for the holes of nine, which were mostly too light."}, "notes": ["A carrier's mass is the harmonic mean over directions.", "The distance to the next band is the least at one k-point, among the states within 0.1 eV of the edge.", "Coordinates of k are in the reciprocal axes of the conventional cell.", "The remaining notes are on the crystal's structure and ground state.", "The gap of a halide in r²SCAN+rVV10 is typically 25 to 35% too narrow, by our tests."], "values": {"electron_mass_mₑ": 2.2, "electron_masses_by_direction_mₑ": {"in the ab plane": 3.1, "along c": 1.4}, "electron_density_of_states_mass_mₑ": 7.5, "effective_density_of_conduction_states_at_300_K_per_cm3": 5.1e+20, "conduction_bottom_at": "near k = (0.13, 0.08, 0)", "distance_to_the_next_conduction_band_eV": 0.0, "hole_mass_mₑ": 1.3, "hole_masses_by_direction_mₑ": {"in the ab plane": 1.7, "along c": 0.84}, "hole_density_of_states_mass_mₑ": 2.1, "effective_density_of_valence_states_at_300_K_per_cm3": 7.7e+19, "valence_top_at": "Γ", "distance_to_the_next_valence_band_eV": 0.3}, "structure": {"cell": {"a": 3.528, "c": 13.355}, "sites": [["Sc", "2a", 0, 0, 0], ["H", "2b", "1/3", "2/3", 0.0021], ["Br", "2b", "1/3", "2/3", 0.6391], ["Cl", "2b", "1/3", "2/3", 0.3748]], "relaxed_in": "r²SCAN+rVV10", "starting_structure": "a calculated one from the Open Quantum Materials Database"}, "ground_state": {"method": "r²SCAN+rVV10", "program": "dft", "energy_above_hull_meV_per_atom": 4, "magnetic_order": "none"}, "run_times": {"this_property": ["r²SCAN+rVV10 single point with band energies, 2 runs (8 atoms, 98 k-points): 7 s (bands at 2 k-points) and 9 s (bands at 38 k-points) on 4 vCPUs (Intel Xeon).", "r²SCAN+rVV10 single point with band energies, 5 runs (8 atoms, 98 k-points): from 5 s (bands at 137 k-points) to 18 s (bands at 320 k-points) on 16 vCPUs, summing to 57 s.", "BoltzTraP2, band interpolation and Boltzmann transport (8 atoms, 8 bands, 633 irreducible k-points): 35 s on 4 vCPUs (AMD EPYC).", "Together these used 19 vCPU-minutes."]}}